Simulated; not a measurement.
{"formula": "Ca2AgF6", "space_group": "P-1", "property": "phonon spectrum", "method": {"name": "harmonic phonons by finite displacements in r²SCAN", "program": "The DFT code for the forces and phonopy 4.13 for the interpolation, with our own scripts for the force constants and sums", "known_error": "In our tests of r²SCAN on magnetic insulators, mostly with a U, the highest optical frequency at Γ, without any longitudinal shift, was typically 1% from the measured one and at worst 35% (17 crystals), and the entropy, which lacks the spins' part, up to 22% too low (4)."}, "notes": ["The force constants are from frozen waves at 8 distinct wavevectors, on a superlattice that is at least 7 Å across.", "The LO–TO splitting is from Born charges and ε∞ found by perturbation theory with PBEsol+U, on the crystal as relaxed in PBEsol+U, with a U of 5 eV on Ag, so the longitudinal modes and the highest frequency are less sure than the rest.", "The optical frequencies at Γ are without the shift of the longitudinal modes.", "On a superlattice under 10 Å across the displacements may be off by 5% or more, since it has few of the long waves on which they rest.", "The sums over the modes are given whether or not the crystal survives to each temperature, and leave out anharmonicity, thermal expansion and the spins' part.", "An instability between the calculated wavevectors could be missed, as could a weak one to a uniform strain.", "The Debye temperature is that of a Debye spectrum with the same mean frequency, and can lie far from the usual one, which rests on the sound waves.", "The dispersion's lines are in the reciprocal axes of the conventional cell, and run from Γ up to the wave that doubles the primitive cell. A point with * is interpolated, which is least sure for the lowest branches, and can make a real mode imaginary. At ζ = 0 the longitudinal modes have their shift for that direction. On a superlattice under 10 Å across, a low mode with * can be off by half or more, as one was in our test of HfVGe.", "Wavevectors q are in the reciprocal axes of the conventional cell.", "The remaining notes are on the crystal's structure and ground state.", "r²SCAN can choose the wrong magnetic order, or give one to a crystal that really has none."], "caution": "The crystal's structure or ground state is in some doubt; see the notes after the results.", "values": {"has_imaginary_modes": false, "highest_frequency_cm-1": 473, "optical_frequencies_at_gamma_cm-1": [108, 119, 142, 158, 166, 176, 192, 197, 217, 223, 236, 243, 255, 272, 297, 300, 320, 330, 330, 341, 359, 373, 393, 408], "highest_longitudinal_frequency_at_gamma_cm-1": 473, "frequencies_at_zone_boundary_cm-1": {"q = (0, 1/2, 0)": [67, 88, 88, 100, 107, 148, 159, 167, 190, 196, 218, 226, 230, 246, 261, 272, 274, 293, 303, 305, 329, 339, 343, 389, 392, 414, 424], "q = (0, 1/2, 1/2)": [70, 90, 103, 110, 116, 122, 141, 180, 182, 207, 210, 212, 234, 242, 249, 256, 273, 279, 302, 306, 331, 343, 347, 390, 394, 417, 443], "q = (0, 0, 1/2)": [72, 78, 83, 91, 115, 142, 144, 150, 167, 181, 188, 189, 229, 233, 239, 257, 280, 285, 321, 333, 337, 340, 360, 391, 395, 431, 436], "q = (1/2, 0, 1/2)": [78, 92, 110, 120, 129, 135, 144, 162, 174, 200, 205, 211, 219, 230, 253, 267, 275, 279, 301, 323, 328, 335, 362, 384, 402, 410, 431], "q = (1/2, 1/2, 0)": [85, 102, 107, 138, 142, 153, 161, 173, 193, 205, 218, 232, 238, 257, 259, 266, 271, 277, 295, 300, 310, 311, 364, 380, 394, 402, 412], "q = (1/2, 0, 0)": [88, 104, 106, 115, 125, 142, 152, 154, 178, 193, 205, 208, 219, 228, 238, 273, 282, 282, 301, 308, 328, 330, 365, 396, 401, 418, 421], "q = (1/2, 1/2, 1/2)": [91, 95, 117, 118, 148, 149, 172, 178, 178, 211, 211, 224, 247, 248, 263, 266, 279, 288, 301, 303, 312, 330, 356, 366, 392, 405, 411]}, "dispersion_cm-1": {"(ζ, 0, 0)": {"ζ = 0": [0, 0, 0, 108, 121, 142, 159, 166, 191, 192, 198, 217, 223, 236, 246, 256, 272, 297, 300, 320, 330, 341, 358, 373, 393, 408, 462], "ζ = 1/4*": [54, 65, 91, 110, 116, 146, 150, 168, 192, 194, 210, 215, 225, 229, 253, 260, 277, 281, 289, 297, 327, 344, 367, 381, 400, 409, 449], "ζ = 1/2": [88, 104, 106, 115, 125, 142, 152, 154, 178, 193, 205, 208, 219, 228, 238, 273, 282, 282, 301, 308, 328, 330, 365, 396, 401, 418, 421]}, "(0, ζ, 0)": {"ζ = 0": [0, 0, 0, 109, 121, 142, 166, 166, 176, 192, 198, 217, 223, 236, 248, 272, 297, 297, 320, 322, 330, 340, 346, 372, 393, 408, 435], "ζ = 1/4*": [42, 45, 78, 101, 118, 150, 156, 177, 179, 193, 202, 218, 235, 237, 249, 276, 289, 296, 303, 320, 331, 338, 345, 382, 393, 408, 432], "ζ = 1/2": [67, 88, 88, 100, 107, 148, 159, 167, 190, 196, 218, 226, 230, 246, 261, 272, 274, 293, 303, 305, 329, 339, 343, 389, 392, 414, 424]}, "(0, 0, ζ)": {"ζ = 0": [0, 0, 0, 109, 119, 142, 160, 166, 176, 192, 197, 217, 223, 236, 253, 266, 272, 297, 318, 320, 330, 337, 359, 373, 393, 408, 453], "ζ = 1/4*": [37, 47, 77, 101, 111, 138, 150, 162, 172, 181, 204, 208, 220, 238, 244, 256, 276, 293, 320, 327, 332, 342, 359, 383, 395, 414, 449], "ζ = 1/2": [72, 78, 83, 91, 115, 142, 144, 150, 167, 181, 188, 189, 229, 233, 239, 257, 280, 285, 321, 333, 337, 340, 360, 391, 395, 431, 436]}}, "density_of_states": {"bin_width_cm-1": 25, "percent_of_modes": [0, 1, 2, 6, 7, 6, 7, 8, 8, 8, 8, 8, 7, 5, 5, 6, 6, 2, 0]}, "mean_frequency_cm-1": 243, "mean_frequency_by_element_cm-1": {"Ag": 145, "Ca": 224, "F": 266}, "debye_temperature_of_the_mean_frequency_K": 466, "widest_gap_cm-1": 0, "zero_point_energy_meV_per_atom": 45.2, "vibrational_free_energy_meV_per_atom": {"50 K": 45, "100 K": 43, "200 K": 31, "298 K": 9, "600 K": -98, "1000 K": -299}, "vibrational_entropy_J_per_K_mol_atoms": {"50 K": 1.6, "100 K": 6.5, "200 K": 17.1, "298 K": 25.3, "600 K": 41.6, "1000 K": 54.1}, "isochoric_heat_capacity_J_per_K_mol_atoms": {"50 K": 3.8, "100 K": 11.0, "200 K": 19.1, "298 K": 22.0, "600 K": 24.1, "1000 K": 24.6}, "isochoric_specific_heat_at_298_K_J_per_g_K": 0.654, "mean_on_site_force_constant_N_per_m": {"Ag": 197, "Ca": 136, "F": 90}, "rms_displacement_along_one_axis_at_298_K_Å": {"Ag": 0.088, "Ca": 0.089, "F": 0.107}, "rms_displacement_along_one_axis_at_0_K_Å": {"Ag": 0.039, "Ca": 0.048, "F": 0.064}, "rms_displacement_by_axis_at_298_K_Å": {"Ag": {"a": 0.092, "b": 0.091, "c": 0.079}, "Ca": {"a": 0.088, "b": 0.091, "c": 0.085}, "F": {"a": 0.11, "b": 0.109, "c": 0.102}}}, "structure": {"cell": {"a": 3.901, "b": 5.453, "c": 6.442, "alpha": 108.82, "beta": 106.23, "gamma": 94.37}, "sites": [["Ag", "1a", 0, 0, 0], ["Ca", "2i", 0.3256, 0.3341, 0.6652], ["F", "2i", 0.1615, 0.4628, 0.3456], ["F", "2i", 0.1889, 0.9513, 0.3291], ["F", "2i", 0.4539, 0.2563, 0.0134]], "relaxed_in": "r²SCAN", "starting_structure": "a calculated one from the Alexandria database"}, "ground_state": {"method": "r²SCAN", "program": "dft", "energy_above_hull_meV_per_atom": 39, "magnetic_order": "ferromagnetic"}, "notes_on_the_results": {"notes": ["The zone's boundary is listed only where a wave doubles the cell. The softest mode there has 75% of its kinetic energy on Ag and 25% on F, and moves the atoms mostly along a. Ag moves furthest.", "The spectrum has no gap wider than 6 cm⁻¹.", "The forces are those of its calculated ferromagnetic order at 0 K.", "The remaining notes are on the crystal's structure and ground state.", "The crystal's relaxation began in space group Immm with 9 atoms in the primitive cell, and didn't keep that symmetry.", "Without a U, the gap in r²SCAN of a compound with moments on an open d shell can be several times too narrow."]}, "run_times": {"this_property": ["r²SCAN single point, 136 runs (spin-polarised): from 14 s (9 atoms, 288 k-points) to 38 s (18 atoms, 144 k-points) on 16 vCPUs (AMD EPYC), summing to 61 min.", "PBEsol+U single point, 3 runs (spin-polarised): from 11 s (9 atoms, 360 k-points) to 18 s (36 atoms, 24 k-points) on 16 vCPUs (AMD EPYC), summing to 42 s.", "PBEsol+U search for the lowest filling of the orbitals (36 atoms, 8 k-points, spin-polarised, light settings): 5.2 min on 4 vCPUs (AMD EPYC).", "PBEsol+U relaxation, 2 runs (36 atoms, spin-polarised): 42 s (24 k-points, 7 steps) and 56 s (80 k-points, 2 steps) on 16 vCPUs (AMD EPYC).", "PBEsol+U single point with band energies, 3 runs (9 atoms, 360 k-points, spin-polarised): from 12 s (bands at 15 k-points) to 16 s (bands at 282 k-points) on 16 vCPUs (AMD EPYC), summing to 42 s.", "PBEsol+U DFPT permittivity and Born charges with their ground state (9 atoms, 140 k-points, further k-points of its own for the field's response, spin-polarised): 28 s on 16 vCPUs (AMD EPYC).", "phonopy, phonon spectrum and thermal properties from given force constants (9 atoms): 3 s on 4 vCPUs (Intel Xeon).", "phonopy, phonon density of states from given force constants (9 atoms): 2 s on 4 vCPUs (Intel Xeon).", "phonopy, phonon dispersion from given force constants (9 atoms): 1 s on 4 vCPUs (Intel Xeon).", "Together these used 18 vCPU-hours."]}}